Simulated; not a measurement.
{"formula": "Pd2Al", "space_group": "Pnma", "property": "relaxed structure and ground state", "method": {"name": "AM05", "program": "VASP 6.6.1", "in_general": "The crystal is relaxed with density functional theory in VASP, a plane-wave PAW code, using AM05, a GGA functional, with spin. DFT starts from a learned potential's guess (PET-MAD or PET-OMat) where that lies near the starting structure, and from the starting structure too where the guess goes far. A few collinear magnetic orders are tried wherever a moment survives, and the relaxation keeps the starting symmetry unless such an order lowers it. All this is at 0 K, for perfectly ordered crystals, without zero-point energy, spin–orbit coupling, a Hubbard U or long-range dispersion forces. VASP gives the energies, forces and stresses, and our own optimiser moves the atoms and the cell, with the stress corrected for the finite cutoff."}, "values": {"volume_Å3_per_atom": 14.09, "density_g_per_cm3": 9.42, "formation_energy_eV_per_atom": -0.843, "band_gap_eV": 0.0, "magnetic_order": "none"}, "structure": {"cell": {"a": 5.373, "b": 4.05, "c": 7.771}, "sites": [["Pd", "4c", 0.0435, 0.25, 0.2144], ["Pd", "4c", 0.1663, 0.25, 0.5668], ["Al", "4c", 0.1927, 0.25, 0.8954]], "relaxed_in": "AM05", "starting_structure": "a calculated one from the Materials Project", "before_relaxation": {"space_group": "Pnma", "cell": {"a": 5.42, "b": 4.072, "c": 7.813}, "sites": [["Pd", "4c", 0.0426, 0.25, 0.2118], ["Pd", "4c", 0.1658, 0.25, 0.5661], ["Al", "4c", 0.1946, 0.25, 0.8949]]}}, "notes_on_the_results": {"notes": ["Relaxed Pd₂Al: space group Pnma, 12 atoms in the primitive cell, 14.09 Å³ per atom, 9.42 g/cm³", "Neighbours: Pd1 has 5 Al (2 at 2.54, 1 at 2.61 and 2 at 2.84 Å) and 8 Pd at 2.74 to 2.98 Å. Pd2 has 5 Al (2 at 2.54, 2 at 2.56 and 1 at 2.84 Å) and 8 Pd at 2.80 to 2.98 Å. Al has 10 Pd at 2.54 to 2.84 Å. The shortest Al–Al distance is 3.32 Å.", "Formation energy: −0.843 eV per atom, from fcc Pd (space group Fm-3m) and fcc Al (space group Fm-3m).", "Magnetism: no moments. No lower state came from starting with parallel spins.", "Band gap (AM05): none, so it is a metal. The density of states at the Fermi level, averaged over about 0.1 eV, is 0.40 per eV per atom."]}, "run_times": {"this_calculation": ["VASP, AM05 single point, 4 runs (12 atoms): from 39 s (36 k-points, spin-polarised, light settings) to 1.9 min (140 k-points, spin-polarised, light settings) on 16 vCPUs, summing to 5.2 min.", "The learned potential PET-OMat, finite-difference Hessian to precondition DFT's relaxation (12 atoms): 11 s on 4 vCPUs (AMD EPYC).", "VASP, AM05 relaxation (12 atoms, 120 k-points, 3 steps): 2.1 min on 16 vCPUs (Intel Xeon).", "VASP, AM05 single point with band energies (12 atoms, 280 k-points, bands at 150 k-points): 3.9 min on 16 vCPUs (AMD EPYC).", "Together these used 3.0 vCPU-hours."]}}